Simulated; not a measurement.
{"formula": "HoSbO4", "space_group": "P2_1/c", "property": "relaxed structure and formation energy", "method": {"name": "r²SCAN", "program": "our DFT code", "known_error": "On compounds of trivalent lanthanides with 4f in the core in our tests, it missed measured volumes by 1.5% and five formation enthalpies by 0.1 eV per atom on average. Its competing phases and elements may have used any of our builds. Put on one zero, their energies agreed within 0.13 meV per atom in nine of ten, but about one magnetic run in fifty ended in another state."}, "notes": ["A learned potential took the relaxation's first steps, and DFT finished it. No distortion of lower symmetry was looked for, except any that an order of spins or orbitals brings, so the crystal may be unstable against one.", "The values with spin–orbit coupling rest on a further run, with no atom moved. All the others leave it out. In our tests on six compounds, our DFT code and VASP differed by 0.01 eV per atom on average in the coupling's effect on the formation energy.", "The hull is built from a list of measured and predicted phases of these elements, in the same method. Most of those were relaxed by a learned potential and then loosely by DFT, which in a few left the potential's cell as it was.", "A label such as O1 counts that element's sites, in the structure's order.", "The relaxed crystal is itself among the listed phases, one from the Materials Project.", "Ho is calculated as trivalent, with its 4f electrons held in the core, so their moment and levels are left out. Its PAW file is pslibrary's, regenerated with an added f projector that was set by agreement with VASP.", "Holding 4f in the core leaves false steps in formation energy from one lanthanide to the next. In our tests against measurement, and relative to La₂O₃, the sesquioxides in plain r²SCAN are bound too weakly by 0.4 eV for each Pr, 0.25 for Nd and 0.1 for Sm, and too strongly by up to 0.1 for Tb to Er and 0.2 for Tm. Gd's and Lu's, with 4f in the valence, are 0.15 and 0.2 too weak on that scale. The steps are smaller in alloys. The energy above the hull mostly cancels these steps. A frozen 4f shell overstates the lanthanides' contraction. In our r²SCAN tests against measured cells, insulators' volumes were typically 2% too large with Pr or Nd and 1 to 2% too small with Dy to Tm, against 0.5% too large with Y, La or Lu.", "The gap in r²SCAN is usually too narrow, but the 4f levels that are left out, above all Pr's and Tb's, can really lie inside a wide gap, and make the real one narrower still.", "Its values with spin–orbit coupling are our DFT code's without it, plus the changes that VASP finds in r²SCAN, since our DFT code can't add it with our PAW files that hold 4f electrons in the core."], "values": {"formation_energy_eV_per_atom": -2.658, "energy_above_hull_meV_per_atom": 0, "band_gap_eV": 3.28, "gap_is_direct": false, "least_direct_gap_eV": 3.38, "density_g_per_cm3": 7.87, "volume_Å3_per_atom": 12.33, "magnetic_order_without_4f_moments": "none", "formation_energy_with_spin_orbit_eV_per_atom": -2.646, "band_gap_with_spin_orbit_eV": 3.28, "least_direct_gap_with_spin_orbit_eV": 3.38, "dimensions_of_bonding": 3, "is_polar": false, "nearest_neighbours_Å": {"Sb–O": 1.94, "Ho–O": 2.2}, "neighbours": {"Ho": "8 O (7 at 2.20 to 2.54 and 1 at 2.86 Å)", "Sb": "6 O at 1.94 to 2.02 Å [SbO₆ octahedron, angles 78 to 99°]", "O1": "1 Sb at 2.01 Å and 3 Ho (1 at 2.21, 1 at 2.24 and 1 at 2.54 Å)", "O2": "1 Sb at 1.94 Å and 3 Ho (1 at 2.20, 1 at 2.36 and 1 at 2.86 Å)", "O3": "2 Sb at 1.98 and 2.01 Å (139° apart) and 1 Ho at 2.29 Å", "O4": "2 Sb at 1.98 and 2.02 Å (131° apart) and 1 Ho at 2.53 Å"}, "shortest_distances_of_other_pairs_Å": {"Ho–Sb": 3.43, "Sb–Sb": 3.64, "Ho–Ho": 3.74}, "lowest_mixture_of_other_formulas": [{"formula": "HoSb3O9", "space_group": "Cmcm", "share_of_atoms": 0.542, "formation_energy_eV_per_atom": -1.968, "structure_is_by_analogy": true}, {"formula": "Ho3SbO7", "space_group": "Cmcm", "share_of_atoms": 0.458, "formation_energy_eV_per_atom": -3.291, "structure_is_by_analogy": true}], "energy_above_that_mixture_meV_per_atom": -84}, "structure": {"cell": {"a": 7.554, "b": 5.314, "c": 7.456, "beta": 98.61}, "sites": [["Ho", "4e", 0.1448, 0.2249, 0.3893], ["Sb", "4e", 0.3366, 0.7307, 0.1926], ["O", "4e", 0.1131, 0.5223, 0.1742], ["O", "4e", 0.1771, 0.0101, 0.119], ["O", "4e", 0.3299, 0.6181, 0.9384], ["O", "4e", 0.4323, 0.0948, 0.808]], "relaxed_in": "r²SCAN", "before_relaxation": {"source": "a calculated one from the Materials Project", "space_group": "P2_1/c", "cell": {"a": 7.562, "b": 5.315, "c": 7.456, "beta": 98.73}, "sites": [["Ho", "4e", 0.1444, 0.2256, 0.3889], ["Sb", "4e", 0.3365, 0.7311, 0.1928], ["O", "4e", 0.1131, 0.5235, 0.1748], ["O", "4e", 0.1771, 0.0111, 0.1187], ["O", "4e", 0.3293, 0.618, 0.9385], ["O", "4e", 0.4327, 0.0939, 0.8079]]}}, "notes_on_the_results": {"notes": ["Through its 8 O, Ho shares edges with 6 Ho and 4 Sb, and corners with 2 Sb. Through its 6 O, Sb shares edges with 4 Ho, and corners with 2 Ho and 4 Sb (Sb–O–Sb 131 to 139°).", "The formation energy is relative to hcp Ho (taken without spin, though weak 5d moments would lower that metal by about 20 meV per atom in r²SCAN with 4f frozen), rhombohedral Sb and O₂ molecules.", "Another structure of this formula, one from the Materials Project in space group P-1, lies 1 meV per atom below the crystal, which counts as a tie, and has nearly the same volume.", "No moments survive from a start with parallel spins.", "The band gap is indirect, from a point near k = (0.27, 0, −0.52) to Γ. The least direct gap lies at Γ. Here k is in the reciprocal axes of the conventional cell.", "In VASP's r²SCAN, the gap with spin–orbit coupling is 3.27 eV, against 3.27 eV without it."]}, "run_times": {"relaxation_and_ground_state": ["The learned potential PET-OMat, first guess at the structure, which DFT may not use (24 atoms): 15 s on 4 vCPUs (AMD EPYC).", "Our DFT code, r²SCAN single point (24 atoms, 32 k-points, spin-polarised): 17 s on 4 vCPUs (Intel Xeon).", "Our DFT code, r²SCAN single point (24 atoms, 128 k-points): 22 s on 16 vCPUs (Intel Xeon).", "Our DFT code, r²SCAN relaxation (24 atoms, 32 k-points, 6 steps): 12 s on 16 vCPUs (Intel Xeon).", "Our DFT code, r²SCAN single point with band energies (24 atoms, 32 k-points, bands at 92 k-points): 20 s on 16 vCPUs (Intel Xeon).", "Our DFT code, r²SCAN single point with band energies, 2 runs (24 atoms, 32 k-points): 19 s (bands at 16 k-points) and 36 s (bands at 11 k-points) on 4 vCPUs (Intel Xeon)."]}}